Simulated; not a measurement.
{"material": "amorphous Zn₄₉Zr₂₈Ga₁₆Sn₇ oxide", "nominal_atomic_percent": {"Ga": 6.58, "O": 58.85, "Sn": 2.88, "Zn": 20.16, "Zr": 11.52}, "how_its_cells_were_made": "The learned potential PET-MAD-S 1.6 cooled 6 melts of about 100 atoms (starting temperature 3100 to 3800 K) at 68 to 83 K/ps, with its pressure corrected to DFT's, to 45% of their starting temperature, and then to 300 K in a few ps. VASP, in r²SCAN+rVV10 without spin, then relaxed each glass's atoms and volume at 0 K. Springs kept the hot anions from pairing. So fast a quench leaves more disorder than a real glass has, and the composition may really crystallise or unmix.", "cells": 6, "density": {"method": "The volume that VASP's r²SCAN+rVV10 gave after the learned potential's quench.", "known_error": "It was 4% from the measured density (root mean square) in 45 oxide glasses and dense films.", "g_per_cm3": 5.6}, "thermal_conductivity": {"method": "Calculated by the harmonic theory of Allen and Feldman, in r²SCAN+rVV10 without spin, by our plane-wave PAW DFT code. That relaxed each cell's atoms again at its volume, to 0.003 eV/Å, and found its force constants by perturbation theory, at 500 eV and Γ. They were interpolated to 4×4×4 wavevectors, with the long-ranged forces of the Born charges. A mode's diffusivity sums its couplings to the others by the heat flux, and we gave that sum's delta function a Gaussian's standard deviation of 0.97 to 1.1 meV, which is four spacings of the lower half of the modes. The modes have Bose–Einstein statistics, and the structure is frozen at every temperature. Anharmonicity, the long free paths of sound waves, any electrons' heat and a film's interfaces are left out.", "known_error": "It usually reads low, and it failed its check on films. For about 55 bulk oxide glasses at room temperature, it gave a median 0.8 of the measured value, and 0.65 to 1.1 for eight in ten. About a quarter of those were measured as diffusivities, which we multiplied by our own heat capacities. For 19 oxide and nitride films the median was 0.8 too, but that range was 0.5 to 1.6, and it predicted the changes between one laboratory's films no better than assuming none. In–Zn and In–Ga–Zn oxides read 0.45 to 0.75, and no oxide of Hf or Zr could be checked. Other temperatures are nearly unchecked, and the cold values can be much lower still, as Si₃N₄'s was at 100 K.", "numerical_tests": "In tests on three to fourteen oxide cells each, other k-points, a higher cutoff or HSE06 moved the value at 300 K by under 2%. Twice the atoms moved Al₂O₃'s by 2%, and SiO₂'s by −1 ± 8%. VASP's force constants, with our own sum, agreed within 3% in two cells.", "at_300_k_w_per_m_k": 0.9, "its_standard_error_over_the_cells": 0.02, "by_cell_at_300_k_w_per_m_k": {"1": 0.897, "2": 0.88, "3": 0.929, "4": 0.959, "5": 0.853, "6": 0.882}, "thermal_diffusivity_at_300_k_mm2_per_s": 0.34, "by_temperature_w_per_m_k": {"100 K": 0.487, "150 K": 0.654, "200 K": 0.768, "250 K": 0.846, "300 K": 0.9, "400 K": 0.966, "500 K": 1.0, "600 K": 1.02}}, "minimum_thermal_conductivity": {"method": "Cahill and Pohl's formula, for comparison, with the speeds of sound from Voigt's averages of VASP's r²SCAN+rVV10 elastic constants. For those a learned potential proposed how the ions follow a strain.", "known_error": "For about 75 oxides and nitrides, the value at 300 K was a median 1.0 times the measured one, and 0.7 to 1.6 for eight in ten. Such cells' Young's moduli average about a fifth under the measured ones, so the speeds are probably a tenth low.", "longitudinal_and_transverse_speeds_km_per_s": [5.44, 2.75], "at_300_k_w_per_m_k": 1.0, "at_high_temperature_w_per_m_k": 1.1}, "thermodynamics": {"method": "Our harmonic sums over the same r²SCAN+rVV10 modes of our DFT code, at constant volume.", "known_error": "They weren't checked against measurements. They leave out anharmonicity, expansion, the glass transition and the configurational entropy.", "heat_capacity_j_per_g_k": {"100 K": 0.207, "150 K": 0.305, "200 K": 0.379, "250 K": 0.433, "300 K": 0.472, "400 K": 0.521, "500 K": 0.548, "600 K": 0.565}, "vibrational_entropy_at_300_k_j_per_k_and_mole_of_atoms": 21.2, "zero_point_energy_mev_per_atom": 63.7}, "vibrations": {"method": "Our sums over the same harmonic r²SCAN+rVV10 modes and Allen–Feldman diffusivities of our DFT code, with the cells pooled. A participation ratio is 1 where all atoms share a mode's energy equally.", "known_error": "They weren't checked against measurements. In four cells of various glasses, VASP's wavenumbers agreed within about 5 cm⁻¹ (root mean square). So small a cell describes the lowest band poorly, and overstates a localised mode's participation ratio.", "columns": ["per cent of the modes", "their mean diffusivity in mm²/s", "per cent of the conductivity at 300 K", "their mean participation ratio at Γ", "per cent of the infrared intensity at Γ, by the Born charges of every cell"], "by_wavenumber_per_cm": {"0 to 50": [1.6, 0.883, 5.3, 0.19, 0.2], "50 to 100": [8.5, 0.472, 14.9, 0.28, 1.1], "100 to 150": [11.6, 0.419, 17.8, 0.34, 1.7], "150 to 200": [9.8, 0.42, 14.6, 0.4, 4.1], "200 to 250": [9.0, 0.374, 11.5, 0.41, 6.9], "250 to 300": [8.1, 0.303, 8.0, 0.42, 8.0], "300 to 350": [7.2, 0.238, 5.3, 0.37, 11.5], "350 to 400": [6.1, 0.237, 4.2, 0.3, 13.0], "400 to 450": [6.4, 0.232, 4.0, 0.27, 15.4], "450 to 500": [6.3, 0.242, 3.8, 0.27, 12.3], "500 to 550": [6.0, 0.238, 3.2, 0.26, 9.0], "550 to 600": [5.6, 0.238, 2.8, 0.25, 5.9], "600 to 650": [5.0, 0.223, 2.1, 0.22, 4.9], "650 to 700": [3.9, 0.225, 1.5, 0.19, 2.6], "700 to 750": [3.1, 0.151, 0.7, 0.13, 2.2], "750 to 800": [1.5, 0.075, 0.2, 0.07, 0.9], "800 to 850": [0.3, 0.013, 0.0, 0.03, 0.3]}}, "dielectric_response": {"method": "Perturbation theory in r²SCAN+rVV10 by our DFT code, on a shifted 2×2×2 mesh, with the ions' part from the harmonic modes at Γ. One soft mode can dominate that part in a cell, so these are medians over every cell.", "known_error": "These weren't themselves checked against measurements. In 356 oxide cells both constants were a median 2% above those of a method in VASP, whose static constant erred by about 25% against measured oxides. That one was 1.6 to 1.8 times too high for five of nine films with much La or Zr, and only 0.4 to 0.6 of the four highest measured constants, those of Nb₂O₅, SrTa₂O₆, LaLuO₃ and a bismuth borate.", "electronic_dielectric_constant": 4.22, "static_dielectric_constant": 17.6, "mean_born_charges_e": {"Ga": 3.02, "O": -2.25, "Sn": 3.95, "Zn": 2.17, "Zr": 4.96}}, "run_times": ["r²SCAN+rVV10 relaxation, perturbation theory with a field and Allen–Feldman sums in our DFT code, 6 runs (97 to 104 atoms): 552 to 698 s each on 16 vCPUs (AMD EPYC)."]}